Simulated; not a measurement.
{"formula": "EuCuSb", "space_group": "P6_3/mmc", "property": "Mössbauer parameters", "of": {"nucleus": "121Sb"}, "method": {"name": "r²SCAN", "program": "dft", "known_error": "In our tests its isomer shifts missed 16 measured ones by 0.5 mm/s on average, and its quadrupole couplings missed 83 measured ones of various elements, three of them Sb's, by 10% in the median."}, "notes": ["The parameters are for atoms at rest. Velocities are for the γ ray of 37.13 keV. The coupling is eQVzz, for the ground level's tabulated quadrupole moment Q of −543 mb (Stone, IAEA, INDC(NDS)-0833, 2021).", "The hyperfine field rests on the calculated magnetic order, leaves out its orbital and dipolar parts, and isn't given as a value. At Sb in Pd₂MnSb it was 15% too large (Phys. Rev. C 13, OSTI 7362589).", "The isomer shift is against InSb, from the density at the nucleus by a straight line that is fitted to the measured shifts of 16 sites. In our tests that line put InSb itself at +0.47 mm/s, and not at zero. How well it ranks similar crystals hasn't been tested.", "Spin–orbit coupling is left out, which can move the gradients at and beside Eu and Sb. In our tests it moved some heavy elements' by next to nothing, and Bi's in Bi₂Se₃ by over half.", "The gradients are those of the magnetic state, whose order, uneven filling of the orbitals or slight distortion can give a site a gradient or an asymmetry that the structure's symmetry forbids.", "The remaining notes are on the crystal's structure and ground state.", "r²SCAN puts Eu's filled 4f levels too high, which narrows the gap of a compound of divalent Eu or closes it, and its volume can be 5% too small.", "r²SCAN can choose the wrong magnetic order in a metal."], "caution": "The crystal's structure or ground state is in some doubt; see the notes after the results.", "structure": {"cell": {"a": 4.464, "c": 8.569}, "sites": [["Eu", "2a", 0, 0, 0], ["Cu", "2c", "1/3", "2/3", 0.25], ["Sb", "2d", "1/3", "2/3", 0.75]], "relaxed_in": "r²SCAN", "starting_structure": "a calculated one from the Materials Project"}, "values": {"sites": {"Sb": {"isomer_shift_mm_per_s": 2.08, "quadrupole_coupling_mm_per_s": 3.39, "Vzz_1e21_V_per_m2": -7.74, "asymmetry": 0, "Vzz_axis": "along c", "contact_hyperfine_field_T": null}}}, "ground_state": {"method": "r²SCAN", "program": "dft", "energy_above_hull_meV_per_atom": 0, "magnetic_order": "ferromagnetic"}, "notes_on_the_results": {"notes": ["At Sb the calculation gives a contact hyperfine field of −18.6 T, counted as positive along the crystal's net spin moment.", "By Löwdin's projections, Sb's valence shell holds 1.47 s and 4.02 p electrons, of which the p orbital along the axis of Vzz holds 1.40 electrons, and the two across it 1.31 each on average. These counts move charge from anions to cations, so they compare only between sites with like neighbours, and to about 0.03 electron. In our tests an imbalance of under 0.2 electron followed the gradient poorly. In a few test crystals an s electron was worth about −19 mm/s of shift, and a p electron +1.", "The remaining notes are on the crystal's structure and ground state.", "Spin–orbit coupling takes the ground state's density of states at the Fermi level from 0.26 to 0.55 per eV per atom. So large a change may come from a sharp peak, and is then unreliable."]}, "run_times": {"this_property": ["r²SCAN single point with electric field gradients, 2 runs (6 atoms, spin-polarised): 28 s (1,568 k-points) and 50 s (3,240 k-points) on 16 vCPUs (AMD EPYC).", "r²SCAN single point (6 atoms, 726 k-points, spin-polarised): 61 s on 4 vCPUs (AMD EPYC).", "Together these used 25 vCPU-minutes."]}}